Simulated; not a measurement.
{"formula": "ScMo2", "space_group": "P6_3/mmc", "property": "relaxed structure and formation energy", "method": {"name": "r²SCAN", "program": "dft", "known_error": "On alloys and other crystals with few anions or none in our tests, it missed measured formation enthalpies by 0.05 eV per atom and volumes by 1.5% on average. Its competing phases and elements may have used any of our builds. Put on one zero, their energies agreed within 0.13 meV per atom in nine of ten, but about one magnetic run in fifty ended in another state."}, "notes": ["A learned potential took the relaxation's first steps, and DFT finished it. No distortion of lower symmetry was looked for, except any that an order of spins or orbitals brings, so the crystal may be unstable against one.", "The hull is built from a list of measured and predicted phases of these elements, in the same method. Most of those were relaxed by a learned potential and then loosely by DFT, which in a few left the potential's cell as it was.", "In our tests the cohesive energies of 22 transition metals missed by 0.4 eV per atom on average, and a compound carries its elements' errors in proportion.", "The states at the Fermi level are averaged over about 0.1 eV.", "A label such as Mo1 counts that element's sites, in the structure's order.", "The formation energy is relative to hcp Sc (ferromagnetic in r²SCAN, unlike the real metal; the moments lower that metal by about 40 meV per Sc atom) and bcc Mo."], "caution": "Some of these results are doubtful; see the notes after them.", "structure": {"cell": {"a": 5.397, "c": 8.605}, "sites": [["Sc", "4f", "1/3", "2/3", 0.0619], ["Mo", "2a", 0, 0, 0], ["Mo", "6h", 0.829, 0.658, 0.25]], "relaxed_in": "r²SCAN", "before_relaxation": {"source": "a calculated one from the Open Quantum Materials Database", "space_group": "P6_3/mmc", "cell": {"a": 5.401, "c": 8.616}, "sites": [["Sc", "4f", "1/3", "2/3", 0.0621], ["Mo", "2a", 0, 0, 0], ["Mo", "6h", 0.8288, 0.6576, 0.25]]}}, "values": {"formation_energy_eV_per_atom": 0.037, "energy_above_hull_meV_per_atom": 37, "cohesive_energy_eV_per_atom": 5.06, "band_gap_eV": 0.0, "states_at_fermi_level_per_eV_per_atom": 1.07, "unenhanced_sommerfeld_coefficient_mJ_per_K2_per_mol_of_atoms": 2.52, "density_g_per_cm3": 7.25, "volume_Å3_per_atom": 18.09, "magnetic_order": "none", "dimensions_of_bonding": 3, "is_polar": false, "nearest_neighbours_Å": {"Mo–Mo": 2.63, "Sc–Mo": 3.08}, "neighbours": {"Sc": "12 Mo (3 at 3.08, 6 at 3.15 and 3 at 3.16 Å) and 4 Sc (1 at 3.24 and 3 at 3.29 Å)", "Mo1": "6 Mo at 2.68 Å and 6 Sc at 3.16 Å [icosahedron]", "Mo2": "6 Mo (2 at 2.63, 2 at 2.68 and 2 at 2.77 Å) and 6 Sc (2 at 3.08 and 4 at 3.15 Å) [icosahedron]"}, "lowest_mixture_of_other_formulas": [{"formula": "Mo", "share_of_atoms": 0.667}, {"formula": "Sc", "share_of_atoms": 0.333}], "energy_above_that_mixture_meV_per_atom": 37}, "notes_on_the_results": {"notes": ["Another structure of this formula, one from OQMD in space group Fd-3m, lies 15 meV per atom below the crystal. That structure has a formation energy of 0.022 eV per atom and 18.1 Å³ per atom, and is listed with 6 atoms in its primitive cell. On its own mesh of k-points, that structure's gap is zero in r²SCAN.", "No lower state came from starting with parallel or opposed spins."]}, "run_times": {"relaxation_and_ground_state": ["The learned potential PET-MAD, first guess at the structure, which DFT may not use (12 atoms): 15 s on 4 vCPUs (AMD EPYC).", "r²SCAN single point, 15 runs (12 atoms): from 9 s (196 k-points, light settings) to 29 s (196 k-points, spin-polarised, light settings) on 4 vCPUs (AMD EPYC), summing to 4.5 min.", "r²SCAN single point, 3 runs (spin-polarised, light settings): from 22 s (12 atoms, 196 k-points) to 29 s (24 atoms, 96 k-points) on 16 vCPUs (AMD EPYC), summing to 75 s.", "r²SCAN relaxation, 2 runs (12 atoms): 10 s (245 k-points, 5 steps) and 11 s (486 k-points, 4 steps) on 16 vCPUs (AMD EPYC).", "r²SCAN single point with band energies (12 atoms, 320 k-points, bands at 95 k-points): 9 s on 16 vCPUs (AMD EPYC).", "Together these used 47 vCPU-minutes."]}}